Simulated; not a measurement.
{"material": "amorphous SiO₂/largely crystalline HfO₂ with an oxide layer of Al", "family": "dipole layers between amorphous silica and largely crystalline hafnia", "design": {"dopant": "Al", "codopant": null, "share": 50}, "added_cations_1e14_per_cm2": {"Al": 7.26}, "method": "Learned potentials made this structure. NEP89 quenched the two films, and PET-MAD relaxed them, and then, with every mass set to 25 u, melted the middle of the stack at 5000 K, held it at 3200 K for 4.5 ps, cooled it to 1400 K in 9 ps and then to 100 K, and relaxed it. r²SCAN at 500 eV (PAW, Γ point, dipole correction) then relaxed it for up to 12 steps, towards 0.12 eV/Å. Atoms tagged 0 stayed where the potentials put them, and those tagged 2 moved as one body. The undoped stacks' and crystalline oxides' values were calculated beforehand in the DFT code, with the same PAW files. A threshold shift is the vacuum step of a blank, which is the same stack with a layer of HfO₂, less this stack's.", "check_against_measurements": "This method missed its check: for six elements, differences between mean shifts were 0.32 V off, where 0.25 was allowed and predicting no change gives 0.44. That supports a large change's direction, and not its size. The other quantities are unchecked. Measured with Al alone, in other stacks: +40 mV for each 10¹⁴/cm² (Suarez-Segovia et al., IEEE Electron Device Letters), and +0.12 V for 0.56 nm of its oxide (Zheng et al., IEEE Transactions on Electron Devices, 2022).", "limits": "There is no silicon channel, gate metal or fixed charge, and the layer was put at the interface by hand. The potentials have no explicit long-range electrostatics. PET-MAD's energies favour large dipoles more than r²SCAN's do, so it probably exaggerates differences between layers. The slab's free faces can set its gap. The melt's height is fixed by an assumed volume for each oxide, which the added thickness mostly repeats.", "note": "This is one small glass. Its step scatters from glass to glass by 0.6 to 1.2 V, depending on the layer, so only the mean of many is a prediction. A state's shares are as the DFT code divides it among the atoms, and another division would give other shares.", "zero_of_the_shifts": "The blank only adds HfO₂ to HfO₂, which should shift nothing, yet its vacuum step lies 0.26 ± 0.05 V from that of the stack with no layer, for an unknown cause. So the zero of these shifts is unsure by about that much, and those from the blank were mostly more negative than the measured ones.", "threshold_shift_of_all_cells_V": {"mean": 0.183, "standard_error": 0.08, "cells": 128, "mean_from_the_stack_with_no_layer": 0.448}, "r2SCAN": {"vacuum_step_hafnia_less_silica_eV": -3.589, "slab_gap_eV": 3.144, "highest_filled_state_shares": {"Si": 0.03, "O": 0.96, "Hf": 0.0, "Al": 0.0}, "lowest_empty_state_shares": {"Si": 0.0, "O": 0.4, "Hf": 0.6, "Al": 0.0}, "threshold_shift_V": 1.497, "largest_force_left_eV_per_angstrom": 0.088, "dopants": {"Al": {"effective_coordination_number": 3.97, "oxygen_bond_angstrom": 1.792, "share_of_its_oxygens_on_Si": 0.56, "share_of_its_oxygens_on_Hf": 0.48}}, "Si_O_Si_bridges": 40, "oxygens_on_one_Si": 16, "O_O_bonds": 0}, "structure_from_the_learned_potentials": {"cell_angstrom": [10.5, 10.5, 29.0], "elements": "Si O Si Si Si O O O O Si O O Si O O O O O Si O O Si O O Si Si O Si O Si O O O O Si O O Si O Si O O O Si Si O Si Si Si O Si O O O Si O O O O O O O O Si O O O O O Si O O O Hf Hf Hf Hf Hf Hf O Hf O Hf O O O O O Hf Hf O O O O Hf O O O Hf O O O O O Hf O O O O Hf Hf Hf Hf O O O O O O O O Hf O Hf O O O Hf O O O O Hf O O O O Hf O Hf O O Hf O O O Al Al O O O O Al O Al Al O O O O Al Al Al O", "tags": "11110110001110111110001100100110001001000111100100111100011001000011011112122121111121212221122221111212121121221211221111211221112211222222122211111111111111111111", "positions_angstrom": [[0.18, 9.908, 16.279], [7.199, 0.353, 11.971], [7.391, 9.245, 12.007], [2.674, 7.899, 9.65], [8.864, 7.868, 6.636], [0.216, 2.629, 12.242], [2.389, 7.705, 11.21], [5.533, 2.681, 6.974], [7.373, 4.471, 6.334], [2.384, 2.802, 9.19], [3.173, 1.608, 9.947], [9.189, 4.007, 10.592], [5.289, 5.22, 14.481], [10.433, 10.126, 8.865], [3.251, 9.402, 9.448], [9.246, 1.453, 10.11], [0.462, 0.292, 14.979], [3.07, 3.779, 12.02], [8.156, 7.435, 9.741], [9.747, 3.645, 5.685], [7.304, 3.575, 8.778], [9.928, 2.061, 6.065], [6.303, 8.601, 13.071], [9.374, 9.011, 16.322], [4.35, 5.27, 9.094], [6.373, 3.944, 7.484], [9.486, 7.274, 10.703], [0.784, 9.171, 7.853], [3.167, 4.187, 8.975], [9.48, 7.355, 12.369], [8.568, 6.234, 13.116], [6.188, 0.344, 5.955], [8.029, 0.079, 7.8], [1.421, 7.861, 8.538], [10.148, 2.7, 10.738], [2.064, 2.247, 7.726], [4.922, 0.519, 8.308], [4.655, 3.956, 11.742], [10.311, 8.581, 6.716], [8.949, 4.845, 6.467], [3.718, 6.763, 9.173], [0.428, 7.34, 13.031], [5.154, 9.258, 15.352], [8.436, 4.598, 9.315], [4.049, 0.27, 9.65], [1.906, 10.106, 7.169], [2.13, 1.106, 6.593], [5.715, 1.05, 12.014], [5.07, 1.144, 6.808], [5.334, 5.141, 7.825], [6.081, 8.121, 14.584], [5.187, 0.935, 13.505], [4.926, 0.09, 10.98], [7.598, 5.921, 9.716], [7.746, 10.481, 6.195], [3.649, 1.097, 6.009], [9.071, 6.394, 5.962], [5.054, 4.875, 10.48], [5.265, 4.824, 12.956], [9.815, 1.931, 7.694], [0.899, 1.515, 5.594], [10.398, 6.831, 18.225], [9.45, 4.824, 8.024], [9.256, 0.728, 8.633], [8.181, 7.773, 8.121], [7.981, 8.925, 5.755], [5.09, 6.829, 14.681], [5.547, 2.595, 11.577], [8.751, 1.072, 5.478], [1.858, 0.502, 14.157], [7.229, 8.533, 10.529], [0.96, 3.04, 9.861], [7.292, 3.367, 18.191], [7.057, 9.085, 23.093], [5.318, 7.528, 18.251], [8.807, 6.501, 21.994], [5.305, 1.25, 21.992], [3.629, 4.83, 19.37], [5.305, 6.499, 21.995], [1.559, 5.856, 16.486], [6.957, 4.939, 19.411], [4.067, 3.725, 17.674], [8.791, 2.097, 17.688], [3.692, 8.707, 17.487], [1.804, 10.38, 23.463], [5.308, 3.68, 19.755], [0.06, 5.093, 21.515], [1.872, 6.266, 19.818], [0.056, 9.088, 23.094], [1.805, 6.5, 21.999], [0.052, 10.342, 21.51], [1.618, 1.059, 19.797], [10.067, 3.718, 18.146], [3.554, 10.337, 21.508], [0.056, 3.836, 23.096], [7.057, 2.363, 21.704], [1.803, 2.686, 23.519], [5.33, 6.253, 19.89], [8.562, 7.514, 17.316], [5.206, 8.981, 19.629], [8.765, 5.761, 19.91], [8.807, 7.937, 23.521], [9.321, 2.708, 15.916], [5.305, 10.378, 23.464], [7.097, 10.072, 19.28], [0.057, 7.618, 21.704], [1.779, 2.888, 16.725], [7.416, 7.556, 15.342], [8.804, 10.379, 23.468], [3.495, 10.121, 19.368], [8.807, 1.25, 21.994], [3.556, 9.086, 23.092], [10.475, 10.107, 19.47], [1.806, 7.94, 23.522], [7.067, 0.906, 17.733], [6.918, 6.231, 17.873], [7.058, 10.336, 21.508], [3.555, 7.612, 21.706], [5.417, 0.957, 19.815], [8.896, 8.909, 19.195], [6.88, 8.727, 17.749], [5.436, 2.254, 18.202], [0.055, 2.37, 21.701], [0.12, 4.197, 16.06], [3.665, 6.306, 17.974], [7.057, 7.612, 21.705], [8.803, 5.128, 23.466], [1.882, 7.344, 17.954], [8.873, 1.027, 19.737], [1.73, 9.002, 19.293], [5.306, 2.686, 23.518], [3.552, 5.085, 21.512], [0.14, 5.151, 19.423], [1.896, 3.753, 19.395], [7.053, 5.086, 21.51], [3.555, 2.363, 21.705], [5.304, 5.127, 23.468], [3.554, 3.834, 23.096], [8.807, 2.687, 23.521], [1.803, 1.252, 21.99], [3.484, 1.207, 18.183], [5.306, 7.937, 23.519], [7.056, 3.834, 23.094], [1.806, 5.129, 23.475], [1.231, 4.548, 14.26], [1.938, 9.956, 12.962], [3.192, 8.83, 15.72], [1.888, 8.216, 12.776], [1.434, 8.854, 16.499], [8.831, 8.853, 12.611], [3.054, 0.013, 15.227], [6.706, 4.836, 15.09], [3.455, 3.166, 16.091], [9.237, 5.748, 16.028], [2.018, 2.258, 18.433], [2.311, 5.848, 14.894], [2.272, 2.046, 14.03], [2.664, 7.574, 14.441], [10.478, 0.486, 17.572], [3.809, 4.688, 15.111], [4.768, 0.536, 15.065], [8.043, 5.936, 14.735], [1.664, 3.305, 12.955], [4.826, 1.973, 16.072]]}, "structure_after_r2SCAN": {"cell_angstrom": [10.5, 10.5, 29.0], "elements": "Si O Si Si Si O O O O Si O O Si O O O O O Si O O Si O O Si Si O Si O Si O O O O Si O O Si O Si O O O Si Si O Si Si Si O Si O O O Si O O O O O O O O Si O O O O O Si O O O Hf Hf Hf Hf Hf Hf O Hf O Hf O O O O O Hf Hf O O O O Hf O O O Hf O O O O O Hf O O O O Hf Hf Hf Hf O O O O O O O O Hf O Hf O O O Hf O O O O Hf O O O O Hf O Hf O O Hf O O O Al Al O O O O Al O Al Al O O O O Al Al Al O", "tags": "11110110001110111110001100100110001001000111100100111100011001000011011112122121111121212221122221111212121121221211221111211221112211222222122211111111111111111111", "positions_angstrom": [[0.2, 9.854, 16.148], [7.251, 0.331, 11.95], [7.425, 9.222, 11.964], [2.667, 7.889, 9.631], [8.864, 7.868, 6.636], [0.23, 2.577, 12.234], [2.375, 7.649, 11.187], [5.533, 2.681, 6.974], [7.373, 4.471, 6.334], [2.384, 2.802, 9.19], [3.172, 1.602, 9.956], [9.197, 3.995, 10.593], [5.301, 5.159, 14.427], [10.433, 10.126, 8.865], [3.222, 9.404, 9.472], [9.241, 1.441, 10.114], [0.499, 0.265, 14.875], [3.127, 3.734, 11.973], [8.18, 7.418, 9.718], [9.747, 3.645, 5.685], [7.304, 3.575, 8.778], [9.928, 2.061, 6.065], [6.31, 8.571, 12.995], [9.402, 8.944, 16.19], [4.35, 5.27, 9.094], [6.373, 3.944, 7.484], [9.522, 7.273, 10.672], [0.784, 9.171, 7.853], [3.167, 4.187, 8.975], [9.493, 7.32, 12.33], [8.583, 6.174, 13.041], [6.188, 0.344, 5.955], [8.029, 0.079, 7.8], [1.421, 7.861, 8.538], [10.143, 2.682, 10.729], [2.064, 2.247, 7.726], [4.922, 0.519, 8.308], [4.71, 3.904, 11.682], [10.311, 8.581, 6.716], [8.949, 4.845, 6.467], [3.718, 6.763, 9.173], [0.428, 7.316, 13.034], [5.174, 9.201, 15.275], [8.444, 4.587, 9.31], [4.041, 0.262, 9.633], [1.906, 10.106, 7.169], [2.13, 1.106, 6.593], [5.766, 1.02, 11.937], [5.07, 1.144, 6.808], [5.334, 5.141, 7.825], [6.096, 8.066, 14.491], [5.202, 0.913, 13.418], [4.976, 0.056, 10.922], [7.615, 5.911, 9.733], [7.746, 10.481, 6.195], [3.649, 1.097, 6.009], [9.071, 6.394, 5.962], [5.077, 4.883, 10.466], [5.341, 4.715, 12.923], [9.815, 1.931, 7.694], [0.899, 1.515, 5.594], [10.412, 6.762, 18.115], [9.45, 4.824, 8.024], [9.256, 0.728, 8.633], [8.181, 7.773, 8.121], [7.981, 8.925, 5.755], [5.106, 6.775, 14.583], [5.605, 2.558, 11.48], [8.751, 1.072, 5.478], [1.907, 0.476, 14.074], [7.262, 8.524, 10.499], [0.97, 3.044, 9.882], [7.314, 3.284, 18.073], [7.068, 8.963, 22.95], [5.342, 7.462, 18.119], [8.818, 6.379, 21.851], [5.315, 1.127, 21.848], [3.636, 4.75, 19.212], [5.316, 6.377, 21.852], [1.555, 5.781, 16.383], [6.967, 4.859, 19.263], [4.056, 3.65, 17.536], [8.805, 2.025, 17.535], [3.709, 8.671, 17.391], [1.815, 10.258, 23.319], [5.312, 3.596, 19.615], [0.071, 4.97, 21.371], [1.888, 6.17, 19.681], [0.067, 8.966, 22.95], [1.816, 6.377, 21.855], [0.063, 10.22, 21.366], [1.624, 0.973, 19.664], [10.079, 3.62, 18.019], [3.564, 10.215, 21.364], [0.067, 3.714, 22.952], [7.068, 2.24, 21.56], [1.814, 2.564, 23.376], [5.341, 6.164, 19.747], [8.589, 7.45, 17.181], [5.229, 8.889, 19.512], [8.778, 5.656, 19.779], [8.818, 7.815, 23.378], [9.324, 2.642, 15.777], [5.316, 10.256, 23.321], [7.113, 10.001, 19.134], [0.068, 7.496, 21.56], [1.78, 2.809, 16.598], [7.428, 7.49, 15.248], [8.814, 10.256, 23.325], [3.512, 10.026, 19.211], [8.818, 1.128, 21.85], [3.567, 8.963, 22.949], [10.489, 10.014, 19.328], [1.816, 7.817, 23.379], [7.083, 0.832, 17.586], [6.944, 6.171, 17.759], [7.068, 10.213, 21.365], [3.566, 7.49, 21.563], [5.431, 0.864, 19.668], [8.913, 8.821, 19.065], [6.902, 8.664, 17.618], [5.452, 2.188, 18.064], [0.066, 2.248, 21.557], [0.132, 4.117, 15.908], [3.679, 6.255, 17.835], [7.068, 7.49, 21.561], [8.814, 5.006, 23.322], [1.886, 7.269, 17.82], [8.878, 0.928, 19.615], [1.737, 8.917, 19.182], [5.317, 2.564, 23.374], [3.563, 4.963, 21.369], [0.151, 5.063, 19.276], [1.907, 3.667, 19.253], [7.064, 4.964, 21.366], [3.566, 2.241, 21.561], [5.314, 5.005, 23.324], [3.565, 3.712, 22.952], [8.818, 2.564, 23.378], [1.814, 1.129, 21.847], [3.492, 1.134, 18.064], [5.317, 7.815, 23.375], [7.067, 3.712, 22.95], [1.816, 5.007, 23.331], [1.25, 4.501, 14.155], [1.981, 9.921, 12.892], [3.226, 8.786, 15.618], [1.882, 8.184, 12.727], [1.457, 8.818, 16.405], [8.842, 8.81, 12.609], [3.088, -0.025, 15.152], [6.706, 4.789, 15.078], [3.448, 3.081, 15.941], [9.251, 5.674, 15.924], [2.023, 2.174, 18.297], [2.318, 5.804, 14.792], [2.338, 2.023, 13.974], [2.685, 7.529, 14.38], [10.484, 0.422, 17.445], [3.808, 4.644, 15.028], [4.81, 0.478, 14.964], [8.041, 5.86, 14.641], [1.708, 3.256, 12.86], [4.847, 1.918, 15.967]]}, "run_times": ["melt and quench of 2 cells with the learned potential PET-MAD, 64 runs (164 atoms): 2,243 to 5,578 s each on 4 vCPUs (AMD EPYC, Intel Xeon).", "r²SCAN relaxation, 128 runs (164 atoms): 92 to 671 s each on 16 vCPUs (AMD EPYC, Intel Xeon).", "HSE06 single point, 4 runs (164 atoms): 344 to 856 s each on 16 vCPUs (AMD EPYC, Intel Xeon)."]}